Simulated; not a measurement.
{"formula": "LiZnCl3", "space_group": "Cmc2_1", "property": "one free layer's structure and bands, and the energy to peel it off the crystal", "method": {"name": "r²SCAN+rVV10, with HSE06 for the gap that is marked so", "program": "dft", "known_error": "In our tests its exfoliation energies lay within the wide scatter of measurements for three crystals and 35% under the one measurement for a fourth, the gaps of 11 monolayers were on average a fifth narrower than tunnelling spectra give on a substrate (which itself narrows them), and the ionisation energies of three dichalcogenides were within 0.15 eV of the usual values on a substrate, so that with the narrow gaps their affinities came out 0.4 to 0.6 eV too large, while wide-gap BN's ionisation energy was 1.5 eV too small. Those tests were all without HSE06."}, "notes": ["The layer's values leave out spin–orbit coupling.", "The shortest contact between the crystal's layers is Cl–Cl.", "The layer was relaxed with about 14 Å of vacuum between its images, keeping its symmetry, and wasn't tested for distortions or unstable vibrations. Its cell is converged to about 0.3% by its stress, with any steps made between relaxations in fixed cells.", "The space group and the ground state are the bulk crystal's, as are the sizes of the errors in the later notes, though their warnings about the method hold for the layer too.", "The remaining notes are on the crystal's structure and ground state.", "The gap of a halide in r²SCAN+rVV10 is typically 25 to 35% too narrow, by our tests."], "caution": "Some of these results are doubtful; see the notes after them.", "values": {"exfoliation_energy_meV_per_Å2": 12.6, "exfoliation_energy_meV_per_atom": 28, "layer_band_gap_eV": 5.39, "layer_gap_is_direct": true, "layer_valence_top_at": "Γ", "layer_conduction_bottom_at": "Γ", "layer_band_gap_hse06_eV": 6.27, "layer_ionisation_energy_eV": 8.17, "layer_electron_affinity_eV": 2.78, "layer_magnetic_order": "none", "layer_thickness_between_outermost_nuclei_Å": 7.46, "layer_strain_when_freed_percent": {"least": -0.3, "greatest": 0.2}, "layer_spacing_in_the_crystal_Å": 9.54, "shortest_contact_between_layers_Å": 3.73}, "structure": {"free_layer": {"layer_group_in_its_standard_setting": "pm2_1n", "cell": {"a": 3.656, "b": 6.097, "gamma": 90.0}, "columns": ["element", "x", "y", "height_Å"], "atoms": [["Li", 0.5, 0.5216, -1.392], ["Li", 0.0, 0.0216, 1.392], ["Zn", 0.0, 0.975, -2.645], ["Zn", 0.5, 0.475, 2.645], ["Cl", 0.5, 0.8339, -3.729], ["Cl", 0.0, 0.338, -2.602], ["Cl", 0.0, 0.7955, -0.638], ["Cl", 0.5, 0.2955, 0.638], ["Cl", 0.5, 0.838, 2.602], ["Cl", 0.0, 0.3339, 3.729]], "relaxed_in": "r²SCAN+rVV10"}, "bulk_crystal": {"cell": {"a": 3.667, "b": 19.07, "c": 6.088}, "sites": [["Li", "4a", 0, 0.1768, 0], ["Zn", "4a", 0, 0.3881, 0.0497], ["Cl", "4a", 0, 0.0567, 0.6956], ["Cl", "4a", 0, 0.2826, 0.2286], ["Cl", "4a", 0, 0.3863, 0.6863]], "relaxed_in": "r²SCAN+rVV10", "starting_structure": "a calculated one from the Alexandria database"}}, "ground_state": {"method": "r²SCAN+rVV10", "program": "dft", "energy_above_hull_meV_per_atom": 8, "magnetic_order": "none"}, "notes_on_the_results": {"notes": ["Where the edges lie is less sure than the gap, since other valleys may come close.", "In HSE06, by the DFT code, at the same positions and without spin–orbit coupling, the layer's gap is 6.27 eV, direct or nearly so. The crystal's gap in HSE06 is 5.88 eV."]}, "run_times": {"this_property": ["r²SCAN+rVV10 single point, 6 runs (10 atoms): from 6 s to 20 s (both of those: 72 k-points) on 4 vCPUs, summing to 73 s.", "r²SCAN+rVV10 single point, 2 runs (10 atoms, 72 k-points): 3 to 5 s each on 16 vCPUs (AMD EPYC).", "r²SCAN+rVV10 relaxation in a fixed cell, 4 runs (10 atoms, 24 k-points, cell with vacuum): from 17 s (3 steps) to 31 s (4 steps) on 4 vCPUs (Intel Xeon), summing to 98 s.", "r²SCAN+rVV10 single point with band energies (10 atoms, 28 k-points, bands at 59 k-points, cell with vacuum): 13 s on 16 vCPUs (AMD EPYC).", "r²SCAN+rVV10 single point with band energies (10 atoms, 28 k-points, bands at 8 k-points, cell with vacuum): 15 s on 4 vCPUs (AMD EPYC).", "HSE06 single point, 2 runs (10 atoms): 13 s (15 k-points, cell with vacuum) and 25 s (36 k-points) on 16 vCPUs (AMD EPYC).", "Together these used 28 vCPU-minutes."]}}